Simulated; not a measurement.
{"formula": "Ta5Nb4Rh2", "space_group": "C2/m", "property": "plasma frequency and Fermi velocity", "method": {"name": "r²SCAN", "program": "The DFT code and BoltzTraP2 26.3.1", "known_error": "In our tests on 28 metals, its plasma frequencies missed the measured ones by 13% in the median and were mostly too high, most of all in the magnets Fe and FeSn, at 1.7 and 2.6 times the measured."}, "notes": ["BoltzTraP2 interpolated the bands from 7192 irreducible k-points. The sums over the Fermi surface are at 300 K, without spin–orbit coupling. The plasma frequency is Drude's, unscreened. All electrons are taken to have one mean free path λ, which isn't calculated. Correlations that make electrons heavier are left out."], "structure": {"cell": {"a": 16.481, "b": 3.301, "c": 7.194, "beta": 104.96}, "sites": [["Ta", "2a", 0, 0, 0], ["Ta", "4i", 0.2758, 0, 0.3689], ["Ta", "4i", 0.3653, 0, 0.815], ["Nb", "4i", 0.1822, 0, 0.9092], ["Nb", "4i", 0.4544, 0, 0.2733], ["Rh", "4i", 0.0909, 0, 0.4541]], "relaxed_in": "r²SCAN", "starting_structure": "a calculated one from the Alexandria database"}, "values": {"plasma_frequency_eV": 4.18, "rms_fermi_velocity_1e5_m_per_s": 4.7, "resistivity_times_mean_free_path_1e-16_ohm_m2": 14.5, "lowest_plasma_frequency_eV": 3.43, "highest_plasma_frequency_eV": 4.55, "resistivity_times_mean_free_path_along_best_axis_1e-16_ohm_m2": 12.5, "resistivity_times_mean_free_path_along_worst_axis_1e-16_ohm_m2": 20.1}, "ground_state": {"method": "r²SCAN", "program": "dft", "energy_above_hull_meV_per_atom": 46, "magnetic_order": "none"}, "notes_on_the_results": {"notes": ["The plasma frequency is 4.55 eV along b, 4.48 at 26° from c and 3.43 at 16° from [101], with a root mean square of 4.18. On their own k-mesh, these sums have 0.52 states per eV and atom at the Fermi level.", "The resistivity times λ is 12.5 × 10⁻¹⁶ Ω m² along b, 12.9 at 24° from [10−1] and 20.1 at 20° from [101], with a harmonic mean of 14.5."]}, "run_times": {"this_property": ["r²SCAN single point with band energies, 16 runs (11 atoms, 240 k-points): from 15 s (bands at 128 k-points) to 38 s (bands at 1,134 k-points) on 16 vCPUs (AMD EPYC), summing to 7.5 min.", "BoltzTraP2, band interpolation and Boltzmann transport, 4 runs (11 atoms, 11 bands): from 5 s (128 irreducible k-points) to 31 s (2,269 irreducible k-points) on 4 vCPUs (AMD EPYC), summing to 52 s.", "BoltzTraP2, band interpolation and Boltzmann transport (11 atoms, 11 bands, 7,192 irreducible k-points): 2.2 min on 32 vCPUs (AMD EPYC).", "Together these used 3.2 vCPU-hours."]}}